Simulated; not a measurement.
{"formula": "PdRhSe3", "space_group": "R-3", "property": "band gap", "method": {"name": "HSE06, without phonons or spin–orbit coupling", "program": "dft", "known_error": "In our tests HSE06 closed several narrow gaps, of up to 0.3 eV, and an optical one of 0.75 eV. A zero can also be false where the real crystal has a lower symmetry."}, "notes": ["The calculation keeps the crystal's symmetry, so it could miss a gap that needs orbitals or charges to order, or atoms to pair."], "structure": {"cell": {"a": 6.391, "c": 16.773}, "sites": [["Pd", "6c", 0, 0, 0.1501], ["Rh", "6c", 0, 0, 0.3476], ["Se", "18f", 0.006, 0.3054, 0.252]], "relaxed_in": "r²SCAN", "starting_structure": "a calculated one from the Alexandria database"}, "values": {"band_gap_eV": 0.0}, "ground_state": {"method": "r²SCAN", "program": "dft", "energy_above_hull_meV_per_atom": 81, "band_gap_eV": 0.0, "magnetic_order": "none"}, "run_times": {"this_property": ["HSE06 single point with band energies (10 atoms, 98 k-points, bands at 8 k-points): 44 s on 16 vCPUs (AMD EPYC).", "HSE06 single point (10 atoms, 98 k-points): 18 s on 16 vCPUs (AMD EPYC).", "Together these used 17 vCPU-minutes."]}}